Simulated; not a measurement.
{"formula": "MnNiCu2", "space_group": "I-4m2", "property": "magnetic ground state among collinear orders", "method": {"name": "r²SCAN", "program": "dft", "known_error": "On metals of V to Ni other than oxides and halides in our tests, it told rightly whether a magnet has a net moment or is an antiferromagnet in 82 of 96, made strong magnets' net moments 14% too large on average, and gave moments to 13 of 22 that have no magnetic order. Its competing phases and elements may have used any of our builds. Put on one zero, their energies agreed within 0.13 meV per atom in nine of ten, but about one magnetic run in fifty ended in another state."}, "notes": ["The moments are spins alone, and a site's is that within a sphere whose radius is about 0.4 of its atom's shortest bond.", "A label such as Cu1 counts that element's sites, in the structure's order.", "Moments that are too large can reverse the polarisation's sign, as they do in iron.", "In our tests r²SCAN made most magnetic metals' net moments too large, a few by over half. A weak moment can be several times too large, and even a large one may not be real."], "caution": "Some of these results are doubtful; see the notes after them.", "values": {"magnetic_order": "ferromagnetic", "kind_of_order_is_decided_in_this_method": false, "net_moment_μB_per_formula_unit": 4.36, "magnetisation_T": 1.08, "site_moments_μB": {"Mn": 3.73, "Ni": 0.5, "Cu1": 0.05, "Cu2": 0.09}, "spin_polarisation_at_fermi_level_percent": -13, "list_of_orders": [{"order": "parallel spins", "energy_meV_per_magnetic_atom": 0}, {"order": "spins opposed in none of the Mn–Mn pairs at 3.62 Å and all at 4.41 Å", "energy_meV_per_magnetic_atom": 3.8}, {"order": "spins opposed in 1/4 of the Mn–Mn pairs at 3.62 Å and 1/4 at 4.41 Å", "energy_meV_per_magnetic_atom": 32}, {"order": "spins opposed in half of the Mn–Mn pairs at 3.62 Å and half at 4.41 Å", "energy_meV_per_magnetic_atom": 41}, {"order": "spins opposed in all of the Mn–Mn pairs at 3.62 Å and half at 4.41 Å", "energy_meV_per_magnetic_atom": 78}]}, "structure": {"cell": {"a": 3.632, "c": 7.152}, "sites": [["Mn", "2a", 0, 0, 0], ["Ni", "2c", 0, 0.5, 0.25], ["Cu", "2b", 0, 0, 0.5], ["Cu", "2d", 0, 0.5, 0.75]], "relaxed_in": "r²SCAN", "starting_structure": "a calculated one from the Alexandria database"}, "ground_state": {"method": "r²SCAN", "program": "dft", "energy_above_hull_meV_per_atom": 65}, "notes_on_the_results": {"notes": ["By their coarse meshes of k-points, the list's energies can be several meV off.", "The polarisation is averaged over about 0.1 eV, and is negative since it favours the minority spin.", "The magnetic order is undecided, since the lowest states are too close to rank with confidence. One of them has opposed spins and no net moment, and the values are for another.", "This is the lowest state found from nine collinear starts. The list's distances and energies, per Mn or Ni atom, are from rougher runs with fewer k-points, on the structure relaxed from parallel spins. With the two compared states relaxed and with the full k-points, the best other state lies 0.1 meV per Mn or Ni atom higher. The list leaves out further states, from +45 up."]}}